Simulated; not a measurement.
{"formula": "ErBi2O4Br", "space_group": "P4/mmm", "property": "elastic stiffness", "method": {"name": "r²SCAN, from the stresses under strains of about 1% with the atoms relaxed, at 0 K", "program": "our DFT code", "known_error": "In our tests of r²SCAN on semiconductors and insulators without moments, the bulk modulus was typically 6% from the measured one (167 crystals), and the shear modulus 4%, mostly too high (57)."}, "notes": ["The constants are the independent ones, in Voigt's notation, with x along a and y in the plane of a and b.", "The first three moduli are a polycrystal's, as Hill's means of Reuss's and Voigt's bounds, and they give the sound speeds and the Debye temperature. The hydrostatic bulk modulus is a single crystal's, in the limit of zero pressure. The minimum conductivity is Cahill's estimate of what vibrations alone would carry in the same solid fully disordered, at high temperature, and isn't the crystal's.", "An elastically stable crystal can still have unstable vibrations.", "With 4f held in the core, any softening from those electrons' order or their response to a strain is left out. In our tests on 19 such crystals of trivalent lanthanides, eight of them elements, the bulk modulus was typically 4% from the measured one.", "The values leave out spin–orbit coupling.", "The remaining notes are on the crystal's structure and ground state.", "Er is calculated as trivalent, with its 4f electrons held in the core, so their moment and levels are left out. Its PAW file is pslibrary's, regenerated with an added f projector that was set by agreement with VASP.", "The gap in r²SCAN is typically 20 to 30% too narrow, by our tests.", "With spin–orbit coupling a gap in r²SCAN is usually too narrow, so it needn't be nearer the real one than the gap without.", "The ground state's values with spin–orbit coupling are our DFT code's without it, plus the changes that VASP finds in r²SCAN, since our DFT code can't add it with our PAW files that hold 4f electrons in the core."], "caution": "The crystal's structure or ground state is in some doubt; see the notes after the results.", "structure": {"cell": {"a": 3.858, "c": 9.241}, "sites": [["Er", "1a", 0, 0, 0], ["Bi", "2h", 0.5, 0.5, 0.2666], ["O", "4i", 0, 0.5, 0.1464], ["Br", "1b", 0, 0, 0.5]], "relaxed_in": "r²SCAN", "starting_structure": "a measured one from the Crystallography Open Database"}, "values": {"bulk_modulus_GPa": 76.7, "shear_modulus_GPa": 43.4, "young_modulus_GPa": 109, "poisson_ratio": 0.26, "elastically_stable": true, "elastic_constants_GPa": {"C11": 178, "C12": 95.7, "C13": 33.3, "C33": 85.7, "C44": 28.1, "C66": 92.0}, "density_g_per_cm3": 8.8, "hydrostatic_bulk_modulus_GPa": 68.1, "bulk_modulus_bounds_GPa": [68.1, 85.2], "shear_modulus_bounds_GPa": [38.4, 48.3], "universal_anisotropy_index": 1.5, "bulk_over_shear_modulus": 1.77, "young_moduli_along_x_y_z_GPa": [124, 124, 77.6], "linear_compressibilities_along_x_y_z_per_TPa": [2.47, 2.47, 9.75], "longitudinal_sound_speed_km_per_s": 3.91, "transverse_sound_speed_km_per_s": 2.22, "mean_sound_speed_km_per_s": 2.47, "debye_temperature_K": 285, "minimum_lattice_thermal_conductivity_W_per_m_K": 0.7}, "ground_state": {"method": "r²SCAN", "program": "our DFT code", "energy_above_hull_meV_per_atom": 0, "magnetic_order_without_4f_moments": "none"}, "notes_on_the_results": {"notes": ["The remaining notes are on the crystal's structure and ground state.", "The ground state's band edges weren't searched for again with spin–orbit coupling, so its gap with that may be too wide."]}, "run_times": {"this_property": ["Our DFT code, r²SCAN relaxation in a fixed cell for the elastic constants, 5 runs (8 atoms, 128 k-points): from 9 s (1 step) to 28 s (5 steps) on 4 vCPUs (AMD EPYC), summing to 1.8 min."]}}